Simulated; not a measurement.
{"formula": "Mg2IrCu3", "space_group": "R-3m", "property": "relaxed structure and formation energy", "method": {"name": "r²SCAN", "program": "dft", "known_error": "On alloys and other crystals with few anions or none in our tests, it missed measured formation enthalpies by 0.05 eV per atom and volumes by 1.5% on average. Its competing phases and elements may have used one too. Put on one zero, their energies agreed within 0.13 meV per atom in nine of ten, but about one magnetic run in fifty ended in another state."}, "notes": ["A learned potential took the relaxation's first steps, and DFT finished it. No distortion of lower symmetry was looked for, except any that an order of spins or orbitals brings, so the crystal may be unstable against one.", "The values with spin–orbit coupling rest on a further run, with no atom moved. All the others leave it out.", "The hull is built from a list of measured and predicted phases of these elements, in the same method. Most of those were relaxed by a learned potential and then loosely by DFT, which in a few left the potential's cell as it was.", "In our tests the cohesive energies of 22 transition metals missed by 0.4 eV per atom on average, and a compound carries its elements' errors in proportion.", "The states at the Fermi level are averaged over about 0.1 eV.", "The formation energy is relative to hcp Mg, fcc Ir and fcc Cu.", "Our list of phases has no other structure of this formula, so none was compared."], "structure": {"cell": {"a": 4.82, "c": 12.933}, "sites": [["Mg", "6c", 0, 0, 0.372], ["Ir", "3a", 0, 0, 0], ["Cu", "9d", 0.5, 0, 0.5]], "relaxed_in": "r²SCAN", "before_relaxation": {"source": "a calculated one from the Alexandria database", "space_group": "R-3m", "cell": {"a": 4.87, "c": 13.07}, "sites": [["Mg", "6c", 0, 0, 0.372], ["Ir", "3a", 0, 0, 0], ["Cu", "9d", 0.5, 0, 0.5]]}}, "values": {"formation_energy_eV_per_atom": -0.215, "energy_above_hull_meV_per_atom": 0, "cohesive_energy_eV_per_atom": 3.92, "band_gap_eV": 0.0, "states_at_fermi_level_per_eV_per_atom": 0.42, "unenhanced_sommerfeld_coefficient_mJ_per_K2_per_mol_of_atoms": 0.99, "density_g_per_cm3": 8.26, "volume_Å3_per_atom": 14.46, "magnetic_order": "none", "formation_energy_with_spin_orbit_eV_per_atom": -0.213, "band_gap_with_spin_orbit_eV": 0.0, "states_at_fermi_level_with_spin_orbit_per_eV_per_atom": 0.43, "dimensions_of_bonding": 3, "is_polar": false, "nearest_neighbours_Å": {"Cu–Cu": 2.41, "Ir–Cu": 2.57, "Mg–Ir": 2.83}, "neighbours": {"Mg": "3 Ir at 2.83 Å, 9 Cu (6 at 2.92 and 3 at 3.00 Å) and 4 Mg (3 at 2.96 and 1 at 3.31 Å)", "Ir": "6 Cu at 2.57 Å and 6 Mg at 2.83 Å [icosahedron]", "Cu": "4 Cu at 2.41 Å, 2 Ir at 2.57 Å and 6 Mg (4 at 2.92 and 2 at 3.00 Å) [icosahedron]"}, "lowest_mixture_of_other_formulas": [{"formula": "MgCu2", "space_group": "Fd-3m", "share_of_atoms": 0.5, "formation_energy_eV_per_atom": -0.126, "structure_is_from": "the Materials Project"}, {"formula": "MgIr", "space_group": "Cmce", "share_of_atoms": 0.333, "formation_energy_eV_per_atom": -0.401, "structure_is_from": "the Materials Project"}, {"formula": "Cu", "share_of_atoms": 0.167}], "energy_above_that_mixture_meV_per_atom": -18}, "notes_on_the_results": {"notes": ["The relaxed crystal is itself among the listed phases, one from Alexandria.", "No lower state came from starting with parallel or opposed spins."]}, "run_times": {"relaxation_and_ground_state": ["The learned potential PET-MAD, first guess at the structure, which DFT may not use (6 atoms): 13 s on 4 vCPUs (Intel Xeon).", "r²SCAN single point, 8 runs: from 9 s (6 atoms, 8×8×8 k-mesh, light settings) to 20 s (12 atoms, 256 k-points, spin-polarised, light settings) on 4 vCPUs (AMD EPYC), summing to 1.8 min.", "r²SCAN single point, 2 runs (12 atoms, spin-polarised, light settings): 15 s (216 k-points) and 22 s (256 k-points) on 16 vCPUs (AMD EPYC).", "r²SCAN relaxation (6 atoms, 448 k-points, 5 steps): 17 s on 4 vCPUs (AMD EPYC).", "r²SCAN single point with band energies (6 atoms, 8×8×8 k-mesh, bands at 288 k-points): 31 s on 4 vCPUs (AMD EPYC).", "r²SCAN single point with density of states (6 atoms, 6×6×6 k-mesh, 12×12×12 k-mesh for the density of states): 17 s on 4 vCPUs (AMD EPYC).", "r²SCAN+SOC single point with density of states (6 atoms, 6×6×6 k-mesh, 12×12×12 k-mesh for the density of states): 13 s on 16 vCPUs (AMD EPYC).", "Together these used 26 vCPU-minutes."]}}